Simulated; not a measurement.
{"formula": "ZnSb2F8", "space_group": "C2/m", "property": "band gap under pressure", "method": {"name": "r²SCAN+rVV10, from cells of slightly less and more volume with the shape and atoms relaxed, at 0 K", "program": "dft", "known_error": "In our tests of r²SCAN on nine mostly stiff crystals without moments, the gap's dE/d ln V was on average 1.0 eV from the measured one and its dE/dP 7 meV per GPa, though a soft crystal's error per GPa can be many times that."}, "notes": ["Its molecules, chains or layers are only weakly bound to one another, so the modulus, and any slope per GPa, is rough.", "The slopes leave out spin–orbit coupling, which can change them.", "The remaining notes are on the crystal's structure and ground state.", "The gap of a halide in r²SCAN+rVV10 is typically 25 to 35% too narrow, by our tests."], "caution": "Some of these results are doubtful; see the notes after them.", "values": {"gap_slope_with_pressure_meV_per_GPa": 3.8, "gap_slope_with_log_volume_eV": -0.15, "least_direct_gap_slope_with_log_volume_eV": -0.39, "hydrostatic_bulk_modulus_GPa": 39.7}, "structure": {"cell": {"a": 9.212, "b": 6.92, "c": 5.092, "beta": 107.15}, "sites": [["Zn", "2a", 0, 0, 0], ["Sb", "4i", 0.337, 0, 0.688], ["F", "4i", 0.1293, 0, 0.7305], ["F", "4i", 0.3919, 0, 0.0964], ["F", "8j", 0.142, 0.1985, 0.229]], "relaxed_in": "r²SCAN+rVV10", "starting_structure": "a calculated one from the Alexandria database"}, "ground_state": {"method": "r²SCAN+rVV10", "program": "dft", "energy_above_hull_meV_per_atom": 24, "band_gap_eV": 4.79, "band_gap_with_spin_orbit_eV": 4.75, "magnetic_order": "none"}, "notes_on_the_results": {"notes": ["With 2% less and more volume (steps of 0.02 in ln V), and the shape and atoms relaxed, the pressure changes by +0.87 and −0.72 GPa, which is a bulk modulus of 39.7 GPa. Each 1% of volume changes a by 0.33%, b by 0.14% and c by 0.58%, and the angles too.", "The r²SCAN+rVV10 gap changes by +2 meV when squeezed and by −4 meV when stretched, so dE/d ln V is −0.15 eV and dE/dP is 3.8 meV per GPa.", "The least direct gap changes by +8 meV when squeezed and by −8 meV when stretched, so its dE/d ln V is −0.39 eV and its dE/dP is 9.7 meV per GPa.", "In this method a strain lowers the structure's energy, so it is mechanically unstable, and these results are for it with its symmetry kept.", "A slope of under 1 eV in the volume is within the method's error, so even its sign is unsure."]}, "run_times": {"this_property": ["r²SCAN+rVV10 relaxation in a fixed cell, 9 runs (11 atoms, 256 k-points): from 9 s (1 step) to 24 s (6 steps) on 16 vCPUs (AMD EPYC), summing to 2.4 min.", "r²SCAN+rVV10 single point with band energies, 3 runs (11 atoms, 60 k-points, bands at 66 k-points): 10 to 14 s each on 4 vCPUs (AMD EPYC), summing to 34 s.", "Together these used 40 vCPU-minutes."]}}